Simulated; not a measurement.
{"formula": "ScInTe3", "space_group": "Cmc2_1", "property": "point defect", "of": {"defect": "Co on Sc's site"}, "method": {"name": "r²SCAN+rVV10 supercell at one k-point, searched from several starting structures in PBEsol, corrected for its size, and set against HSE06's band edges", "program": "VASP 6.6.1, with our DFT code for the band edges and the permittivity, and pydefect 0.10.1 for the correction", "known_error": "Twenty-nine levels of Ti to Cu, nearly all in tetrahedral semiconductors, were 0.2 eV from measured ones on average, but both in gaps of over 3.5 eV were 0.8 too high; formation energies were 0.5 eV off for Schottky and Frenkel pairs, nearly all in halides, and a like calculation of neutral oxygen vacancies was 0.8 eV off."}, "notes": ["Charges from +2 to −2 were calculated, in a supercell of 50 atoms whose images lie 11.1 Å apart. There, at one mean-value k-point, away from Γ, VASP relaxed 23 defect structures with PBEsol, and then, with r²SCAN+rVV10, the best at each charge that the defect held. A relaxation stops, often at its first step in the second functional, once it is predicted to gain under 4 meV more in the first or 8 meV in the second, and that gain is counted. One that runs out of steps may have up to 50 meV left. The size correction (after Kumagai and Oba) uses a static permittivity of 9.3 to 18.2 by axis.", "The remaining notes are on the crystal's structure and ground state.", "Without spin–orbit coupling, a narrow gap in r²SCAN+rVV10 of a compound of Sb, Te, Hg or Tl can be too wide as well as too narrow.", "With spin–orbit coupling a gap in r²SCAN+rVV10 is usually too narrow, so it needn't be nearer the real one than the gap without."], "caution": "Some of these results are doubtful; see the notes after them.", "structure": {"cell": {"a": 4.281, "b": 21.829, "c": 7.065}, "sites": [["Sc", "4a", 0, 0.1675, 0], ["In", "4a", 0, 0.3809, 0.0804], ["Te", "4a", 0, 0.0582, 0.7542], ["Te", "4a", 0, 0.2683, 0.2816], ["Te", "4a", 0, 0.3964, 0.695]], "relaxed_in": "r²SCAN+rVV10", "starting_structure": "a calculated one from the Alexandria database"}, "values": {"host_band_gap_eV": 1.16, "stable_charges": [0, -1, -2], "transition_levels": [{"charges": "0/-1", "above_valence_band_eV": 0.29, "below_conduction_band_eV": 0.87}, {"charges": "-1/-2", "above_valence_band_eV": 1.05, "below_conduction_band_eV": 0.1}], "formation_energy_with_fermi_level_at_valence_band_top_eV": {"0": 1.15, "-1": 1.44, "-2": 2.49}, "formation_energy_with_fermi_level_in_mid_gap_eV": 0.86, "growth_for_these_energies": {"favours_the_defect": "most", "chemical_potentials_from_elements_at_0_K_eV": {"Co": -0.03, "Sc": -3.19}, "in_equilibrium_with": ["the phases into which the crystal would decompose, in its place", "solid In₂Te₃ from our own calculations", "solid Sc₂Te₃ from the Materials Project", "solid CoTe₂ from the Materials Project", "solid In₇Te₁₀ from the Materials Project"]}, "unpaired_electrons": {"0": 0, "-1": 3, "-2": 2}}, "ground_state": {"method": "r²SCAN+rVV10", "program": "our DFT code", "energy_above_hull_meV_per_atom": 18, "magnetic_order": "none"}, "notes_on_the_results": {"notes": ["Aligned by the mean electrostatic potential, HSE06's valence-band top lies 0.19 eV below r²SCAN+rVV10's, and its conduction-band bottom 0.23 eV above r²SCAN+rVV10's, whose gap is 0.74 eV with the supercell's settings. These values leave out spin–orbit coupling, which narrows the ground state's gap by 0.27 eV. Unless it is said below, a deep level stays put while those edges move, so its depth changes by that edge's shift.", "At a charge of 0, it has 6 Te at 2.64 to 2.71 Å, where Sc had 6 Te at 2.90 to 2.99 Å. At a charge of −1, with three unpaired electrons and 87% of the atoms' spin on one Co, it has 6 Te at 2.67 to 3.03 Å, where Sc had 6 Te at 2.90 to 2.99 Å. At a charge of −2, with two unpaired electrons and 91% of the atoms' spin on one Co, it has 6 Te at 2.77 to 2.91 Å, where Sc had 6 Te at 2.90 to 2.99 Å.", "These energies put the crystal 18 meV per atom above its competing phases of other formulas, which is within the functional's error, so it is taken as level with them, which narrows the chemical potentials' range or fixes them.", "Where Co has a partly filled d or f shell, its levels are less sure, since r²SCAN misplaces such a shell. That near the conduction-band bottom, and at so high a charge, (−1/−2) may not lie in the gap at all, given the error of the correction for the cell's size.", "The level (−1/−2) lies inside r²SCAN's own conduction band, and would leave the gap if it moved with that edge to HSE06's. An electron that might trap itself beside it wasn't sought. Only the nearest neighbours are listed, so longer bonds may be left out."]}, "run_times": {"this_property": ["Our DFT code, r²SCAN single point, 2 runs (10 atoms): 9 s (36 k-points) and 17 s (120 k-points) on 4 vCPUs (AMD EPYC 9R45).", "Our DFT code, r²SCAN single point with band energies (10 atoms, 60 k-points, bands at 103 k-points): 14 s on 16 vCPUs (AMD EPYC).", "Our DFT code, r²SCAN single point with band energies, 2 runs (10 atoms): 17 s (60 k-points, bands at 16 k-points) and 19 s (80 k-points, bands at 4 k-points) on 4 vCPUs.", "Our DFT code, HSE06 single point (10 atoms, 80 k-points): 1.8 min on 32 vCPUs (AMD EPYC).", "Our DFT code, r²SCAN DFPT Γ-point phonons, permittivity and Born charges with their ground state (10 atoms, 60 k-points, 240-point k-mesh for the density and further k-points of its own for the field's response): 16 min on 4 vCPUs (Intel Xeon Platinum 8488C).", "pydefect, finite-size charge corrections, 24 runs: 2 to 3 s each on 4 vCPUs (AMD EPYC), summing to 51 s.", "Its runs, timed or not, include those on the perfect crystal, and any on an element, but not those behind its hull of competing phases."]}}